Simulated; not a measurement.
{"formula": "Sr2Al3Si", "space_group": "Pmm2", "property": "plasma frequency and Fermi velocity", "method": {"name": "r²SCAN", "program": "The DFT code and BoltzTraP2 26.3.1", "known_error": "In our tests on 28 metals, its plasma frequencies missed the measured ones by 13% in the median and were mostly too high, most of all in the magnets Fe and FeSn, at 1.7 and 2.6 times the measured."}, "notes": ["BoltzTraP2 interpolated the bands from 234 irreducible k-points. The sums over the Fermi surface are at 300 K, without spin–orbit coupling. The plasma frequency is Drude's, unscreened. All electrons are taken to have one mean free path λ, which isn't calculated. Correlations that make electrons heavier are left out."], "values": {"plasma_frequency_eV": 2.99, "rms_fermi_velocity_1e5_m_per_s": 5.34, "resistivity_times_mean_free_path_1e-16_ohm_m2": 30.7, "lowest_plasma_frequency_eV": 2.81, "highest_plasma_frequency_eV": 3.09, "resistivity_times_mean_free_path_along_best_axis_1e-16_ohm_m2": 28.1, "resistivity_times_mean_free_path_along_worst_axis_1e-16_ohm_m2": 35.6}, "structure": {"cell": {"a": 4.379, "b": 4.814, "c": 7.58}, "sites": [["Sr", "1a", 0, 0, 0], ["Sr", "1c", 0.5, 0, 0.491], ["Al", "1b", 0, 0.5, 0.3261], ["Al", "1b", 0, 0.5, 0.6646], ["Al", "1d", 0.5, 0.5, 0.8336], ["Si", "1d", 0.5, 0.5, 0.1606]], "relaxed_in": "r²SCAN", "starting_structure": "a calculated one from the Alexandria database"}, "ground_state": {"method": "r²SCAN", "program": "dft", "energy_above_hull_meV_per_atom": 13, "magnetic_order": "none"}, "notes_on_the_results": {"notes": ["The plasma frequency is 3.09 eV along b, 3.04 along a and 2.81 along c, with a root mean square of 2.99. On their own k-mesh, these sums have 0.32 states per eV and atom at the Fermi level.", "The resistivity times λ is 28.1 × 10⁻¹⁶ Ω m² along b, 29.3 along a and 35.6 along c, with a harmonic mean of 30.7."]}, "run_times": {"this_property": ["r²SCAN single point with band energies (6 atoms, 280 k-points, bands at 92 k-points): 15 s on 4 vCPUs (AMD EPYC).", "r²SCAN single point with band energies, 2 runs (6 atoms, 280 k-points): 10 s (bands at 234 k-points) and 11 s (bands at 320 k-points) on 16 vCPUs (AMD EPYC).", "BoltzTraP2, band interpolation and Boltzmann transport, 2 runs (6 atoms, 3 bands): 5 s (92 irreducible k-points) and 6 s (234 irreducible k-points) on 4 vCPUs (AMD EPYC).", "Together these used 7.3 vCPU-minutes."]}}